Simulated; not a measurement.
{"formula": "Na2Se2", "space_group": "P6_3/mmc", "property": "band gap under pressure", "method": {"name": "r²SCAN+rVV10, from cells of slightly less and more volume with the shape and atoms relaxed, at 0 K", "program": "dft", "known_error": "In our tests of r²SCAN on nine mostly stiff crystals without moments, the gap's dE/d ln V was on average 1.0 eV from the measured one and its dE/dP 7 meV per GPa, though a soft crystal's error per GPa can be many times that."}, "caution": "Some of these results are doubtful; see the notes after them.", "values": {"gap_slope_with_pressure_meV_per_GPa": -2.2, "gap_slope_with_log_volume_eV": 0.06, "least_direct_gap_slope_with_log_volume_eV": 0.06, "hydrostatic_bulk_modulus_GPa": 26.4}, "structure": {"cell": {"a": 4.626, "c": 10.668}, "sites": [["Na", "2a", 0, 0, 0], ["Na", "2c", "1/3", "2/3", 0.25], ["Se", "4f", "1/3", "2/3", 0.6354]], "relaxed_in": "r²SCAN+rVV10", "starting_structure": "a calculated one from the Materials Project"}, "ground_state": {"method": "r²SCAN+rVV10", "program": "dft", "energy_above_hull_meV_per_atom": 0, "band_gap_eV": 0.82, "magnetic_order": "none"}, "notes_on_the_results": {"notes": ["With 2% less and more volume (steps of 0.02 in ln V), and the shape and atoms relaxed, the pressure changes by +0.55 and −0.50 GPa, which is a bulk modulus of 26.4 GPa. Each 1% of volume changes a by 0.31% and c by 0.38%.", "The r²SCAN+rVV10 gap changes by −1 meV when squeezed and by +1 meV when stretched, so dE/d ln V is 0.06 eV and dE/dP is −2.2 meV per GPa.", "The gap stays direct, so the least direct gap has nearly the same slope.", "A slope of under 1 eV in the volume is within the method's error, so even its sign is unsure.", "The remaining notes are on the crystal's structure and ground state.", "Only estimates put some other structures of this formula higher, so one may still be lower. They rest partly on a stored DFT result in the DFT code's r²SCAN, shifted by a fit to the scale of the DFT code's r²SCAN+rVV10, and partly on a structure that a learned potential relaxed, and DFT didn't.", "At its size, the gap in r²SCAN+rVV10 is typically 20 to 40% too narrow, by our tests, and can be under half the real one."]}, "run_times": {"this_property": ["r²SCAN+rVV10 relaxation in a fixed cell, 5 runs (8 atoms, 256 k-points): from 6 s (1 step) to 9 s (3 steps) on 16 vCPUs (AMD EPYC), summing to 39 s.", "r²SCAN+rVV10 single point with band energies, 3 runs (8 atoms, 147 k-points, bands at 40 k-points): 11 s each on 4 vCPUs (AMD EPYC), summing to 33 s.", "Together these used 13 vCPU-minutes."]}}